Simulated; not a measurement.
{"formula": "Mn5Co4Ru", "space_group": "P4/mmm", "property": "electric field gradients and quadrupole couplings", "method": {"name": "r²SCAN", "program": "dft", "known_error": "In our tests on 74 crystals, none a known magnet or with a U, 83 quadrupole couplings lay typically 10% from the measured ones, but small ones can be far off, and in four salts with nearly degenerate d orbitals Fe's Mössbauer splittings were mostly 1.6 to 3 times too large."}, "notes": ["The gradients are for atoms at rest. Vzz is the tensor's principal value of largest size. A coupling is the size of eQVzz/h, for the isotope's tabulated quadrupole moment Q (Stone, IAEA, INDC(NDS)-0833, 2021). A site's number counts its element's sites in the structure's order.", "The gradients are those of the magnetic state, whose order, uneven filling of the orbitals or slight distortion can give a site a gradient or an asymmetry that the structure's symmetry forbids. Where it makes a site's atoms differ, the largest is given. An NQR line leaves out the hyperfine field of that order, which would split it.", "The remaining notes are on the crystal's structure and ground state.", "r²SCAN puts the magnetic metals Cr, Fe and Co too low in energy beside many of their compounds, so one that has been made can seem unstable, most of all where that element is among its competing phases.", "r²SCAN can give a metal moments that are too large, or that the real one lacks, and can choose the wrong order.", "r²SCAN's large moments on Mn made several metals' volumes over 5% too large in our tests."], "caution": "Some of these results are doubtful; see the notes after them.", "structure": {"cell": {"a": 2.863, "c": 14.515}, "sites": [["Mn", "1a", 0, 0, 0], ["Mn", "2g", 0, 0, 0.1943], ["Mn", "2g", 0, 0, 0.3889], ["Co", "2h", 0.5, 0.5, 0.0969], ["Co", "2h", 0.5, 0.5, 0.293], ["Ru", "1d", 0.5, 0.5, 0.5]], "relaxed_in": "r²SCAN", "starting_structure": "a calculated one from the Alexandria database"}, "values": {"sites": {"Mn1": {"Vzz_1e21_V_per_m2": -0.38, "asymmetry": 0.0, "isotope": "55Mn", "quadrupole_coupling_size_MHz": 3.03, "highest_NQR_line_MHz": 0.908}, "Mn2": {"Vzz_1e21_V_per_m2": -0.09, "asymmetry": 0.0, "isotope": "55Mn", "quadrupole_coupling_size_MHz": 0.682, "highest_NQR_line_MHz": 0.204}, "Mn3": {"Vzz_1e21_V_per_m2": 0.36, "asymmetry": 0.0, "isotope": "55Mn", "quadrupole_coupling_size_MHz": 2.85, "highest_NQR_line_MHz": 0.856}, "Co1": {"Vzz_1e21_V_per_m2": -0.46, "asymmetry": 0.0, "Vzz_axis": "along c", "isotope": "59Co", "quadrupole_coupling_size_MHz": 4.69, "highest_NQR_line_MHz": 1.0}, "Co2": {"Vzz_1e21_V_per_m2": 1.15, "asymmetry": 0.0, "Vzz_axis": "along c", "isotope": "59Co", "quadrupole_coupling_size_MHz": 11.7, "highest_NQR_line_MHz": 2.51}, "Ru": {"Vzz_1e21_V_per_m2": -0.64, "asymmetry": 0.0, "isotope": "101Ru", "quadrupole_coupling_size_MHz": 7.11, "highest_NQR_line_MHz": 2.13}}}, "ground_state": {"method": "r²SCAN", "program": "dft", "energy_above_hull_meV_per_atom": 57, "magnetic_order": "ferrimagnetic"}, "notes_on_the_results": {"notes": ["By Löwdin's projections, Co1's d orbitals hold 7.86 electrons, and dxy + dx²−y² − (dxz + dyz)/2 − dz² is −0.01, with z along the axis of Vzz; Co2's d orbitals hold 7.86 electrons, and dxy + dx²−y² − (dxz + dyz)/2 − dz² is +0.01, with z along the axis of Vzz. These counts move charge from anions to cations, so they compare only between sites with like neighbours, and to about 0.03 electron. A positive imbalance makes Vzz more positive, but uneven p orbitals, which aren't counted, often outweigh it.", "At Mn1, Mn2, Mn3 and Ru, a coarser mesh of k-points may change the gradient by up to a quarter, or by 0.04 × 10²¹ V/m² where it is small."]}, "run_times": {"this_property": ["r²SCAN single point with electric field gradients, 2 runs (10 atoms, spin-polarised): 94 s (1,452 k-points) and 3.5 min (3,136 k-points) on 16 vCPUs (Intel Xeon).", "r²SCAN single point (10 atoms, 784 k-points, spin-polarised): 26 s on 16 vCPUs (AMD EPYC).", "Together these used 89 vCPU-minutes."]}}